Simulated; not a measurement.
{"formula": "LaZrPd4Al2", "space_group": "P-6m2", "property": "orbital make-up of the electronic states", "method": {"name": "r²SCAN, with Löwdin's projections of the states", "program": "our DFT code", "known_error": "In our tests on 61 crystals, our DFT code and VASP agreed within 0.05 eV on a centre and 1 point on a share nine times in ten, but another choice of orbitals often changes a share by 10 to 60% of itself, and typically moves a centre by 0.1 eV, or by 0.3 for an early metal's d and 0.7 for a metal's p."}, "notes": ["Our DFT code projects the states on free atoms' orbitals, made orthogonal by Löwdin's method, and our own script averages over energy, so counts and shares are approximate.", "A shell's centre is the mean energy of the middle 80% of its filled states, over all its element's atoms, and its marks are the means around their 10% and 90% points. Its count includes its share of the bonds, so a formally empty shell has one too.", "Energies are from the Fermi level, and states are counted down to −12 eV, or −17 for La 5d, Zr 4d and Al 3p. A shell may have gaps between its marks, so its centre is a mean and needn't be a level. Weight in a distant band can pull a mark far out, and the centre too.", "Densities of states are of both spins, and are converged to about 5%, except beside narrow peaks and in dips. Those at the Fermi level are averaged over about 0.1 eV, so beside a steep edge they take in its tail.", "The rest of the states lies in shells that aren't named, such as most elements' outer s, or in no orbital, as between the atoms. Most metals' empty p shells aren't projected on, so their neighbours' counts and shares take in part of that weight.", "The d shell of La is wide enough to take in part of the neighbours' states, so its weight in the filled states and at the Fermi level can be too high.", "The f shell of La is empty in the free atom, so its count is mixed in from other states, and its weight in the filled states and at the Fermi level depends much on the projection."], "values": {"filled_shells": {"La 5d": {"electrons_per_atom": 2.0, "centre_eV": -2.42, "lower_mark_eV": -5.5, "upper_mark_eV": -0.3}, "La 4f": {"electrons_per_atom": 0.2, "centre_eV": -2.31, "lower_mark_eV": -4.6, "upper_mark_eV": -0.3}, "Zr 4d": {"electrons_per_atom": 2.8, "centre_eV": -2.61, "lower_mark_eV": -5.5, "upper_mark_eV": -0.3}, "Pd 4d": {"electrons_per_atom": 9.3, "centre_eV": -3.7, "lower_mark_eV": -5.0, "upper_mark_eV": -2.3}, "Al 3p": {"electrons_per_atom": 2.2, "centre_eV": -2.94, "lower_mark_eV": -5.3, "upper_mark_eV": -0.4}}, "states_at_the_fermi_level_per_eV_per_atom": 0.71, "mean_states_per_eV_per_atom_in_ranges_from_the_fermi_level": {"−1.5 to 0 eV": 0.47, "−0.3 to 0 eV": 0.51, "0 to 0.3 eV": 0.79, "0 to 1.5 eV": 0.56}, "shares_at_the_fermi_level_percent": {"Al 3p": 27, "Zr 4d": 22, "La 5d": 19, "Pd 4d": 14, "La 4f": 2, "the rest": 17}, "states_at_the_fermi_level_per_eV_per_atom_of_its_element": {"La 5d": 1.08, "La 4f": 0.093, "Zr 4d": 1.23, "Pd 4d": 0.2, "Al 3p": 0.76}}, "structure": {"cell": {"a": 4.361, "c": 9.151}, "sites": [["La", "1a", 0, 0, 0], ["Zr", "1d", "1/3", "2/3", 0.5], ["Pd", "2g", 0, 0, 0.3453], ["Pd", "2h", "1/3", "2/3", 0.1939], ["Al", "2i", "2/3", "1/3", 0.28]], "relaxed_in": "r²SCAN", "starting_structure": "a calculated one from the Open Quantum Materials Database"}, "ground_state": {"method": "r²SCAN", "program": "our DFT code", "energy_above_hull_meV_per_atom": 28, "magnetic_order": "none"}, "notes_on_the_results": {"notes": ["Within 1.5 eV of the Fermi level the density of states, per eV and atom and averaged over about 0.1 eV, is highest (0.87) at +0.10 eV. It stays above half of that from −1.18 to +1.13 eV. Within 1.5 eV of the Fermi level it is lowest (0.22) at the upper end of that range."]}, "run_times": {"this_property": ["Our DFT code, r²SCAN single point with density of states (8 atoms, 400 k-points, 2,023-point k-mesh for the density of states): 56 s on 4 vCPUs (AMD EPYC)."]}}